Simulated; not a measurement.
{"formula": "SrAu2In2", "space_group": "Pnma", "property": "orbital make-up of the electronic states", "method": {"name": "r²SCAN, with Löwdin's projections of the states", "program": "our DFT code", "known_error": "In our tests on 61 crystals, our DFT code and VASP agreed within 0.05 eV on a centre and 1 point on a share nine times in ten, but another choice of orbitals often changes a share by 10 to 60% of itself, and typically moves a centre by 0.1 eV, or by 0.3 for an early metal's d and 0.7 for a metal's p."}, "notes": ["Our DFT code projects the states on free atoms' orbitals, made orthogonal by Löwdin's method, and our own script averages over energy, so counts and shares are approximate.", "A shell's centre is the mean energy of the middle 80% of its filled states, over all its element's atoms, and its marks are the means around their 10% and 90% points. Its count includes its share of the bonds, so a formally empty shell has one too.", "Energies are from the Fermi level, and states are counted down to −12 eV, or −17 for In 5s and In 5p. A shell may have gaps between its marks, so its centre is a mean and needn't be a level. Weight in a distant band can pull a mark far out, and the centre too.", "Densities of states are of both spins, and are converged to about 5%, except beside narrow peaks and in dips. Those at the Fermi level are averaged over about 0.1 eV, so beside a steep edge they take in its tail.", "The rest of the states lies in shells that aren't named, such as most elements' outer s, or in no orbital, as between the atoms. Most metals' empty p shells aren't projected on, so their neighbours' counts and shares take in part of that weight.", "The empty d shell of Sr is projected on for the shares, and not for the counts.", "The d shell of Sr is wide enough to take in part of the neighbours' states, so its weight at the Fermi level can be too high.", "These states are calculated without spin–orbit coupling, which would split Au 5d and In 5p."], "caution": "The crystal's structure or ground state is in some doubt; see the notes after the results.", "values": {"filled_shells": {"Au 5d": {"electrons_per_atom": 9.7, "centre_eV": -4.82, "lower_mark_eV": -5.9, "upper_mark_eV": -3.8}, "In 5s": {"electrons_per_atom": 1.4, "centre_eV": -5.56, "lower_mark_eV": -8.4, "upper_mark_eV": -1.4}, "In 5p": {"electrons_per_atom": 2.4, "centre_eV": -2.88, "lower_mark_eV": -6.7, "upper_mark_eV": -0.3}}, "states_at_the_fermi_level_per_eV_per_atom": 0.43, "mean_states_per_eV_per_atom_in_ranges_from_the_fermi_level": {"−1.5 to 0 eV": 0.4, "−0.3 to 0 eV": 0.45, "0 to 0.3 eV": 0.43, "0 to 1.5 eV": 0.35}, "shares_at_the_fermi_level_percent": {"In 5p": 52, "Sr 4d": 21, "Au 5d": 8, "In 5s": 6, "the rest": 13}, "states_at_the_fermi_level_per_eV_per_atom_of_its_element": {"Sr 4d": 0.46, "Au 5d": 0.086, "In 5s": 0.063, "In 5p": 0.56}}, "structure": {"cell": {"a": 8.627, "b": 4.651, "c": 12.363}, "sites": [["Sr", "4c", 0.2123, 0.25, 0.1674], ["Au", "4c", 0.4063, 0.25, 0.4831], ["Au", "4c", 0.4858, 0.25, 0.8312], ["In", "4c", 0.0958, 0.25, 0.4477], ["In", "4c", 0.1496, 0.25, 0.86]], "relaxed_in": "r²SCAN", "starting_structure": "a measured one from the Crystallography Open Database"}, "ground_state": {"method": "r²SCAN", "program": "our DFT code", "energy_above_hull_meV_per_atom": 0, "magnetic_order": "none"}, "notes_on_the_results": {"notes": ["Within 1.5 eV of the Fermi level the density of states, per eV and atom and averaged over about 0.1 eV, is highest (0.51) at −0.30 eV. Within 1.5 eV of the Fermi level it is lowest (0.29) at +0.70 eV.", "The remaining notes are on the crystal's structure and ground state.", "Learned potentials relaxed some other structures of this formula and put them higher, and DFT didn't calculate them, so one may still be lower."]}, "run_times": {"this_property": ["Our DFT code, r²SCAN single point with density of states, 2 runs (20 atoms, 96 k-points, 672-point k-mesh for the density of states): 77 to 91 s each on 16 vCPUs (AMD EPYC).", "Of these, the runs added for the analysis of the shells (methods run: r²SCAN) used 24 vCPU-minutes.", "Of these, the runs added for the analysis of the Fermi level (methods run: r²SCAN) used 21 vCPU-minutes.", "A calculation may also rest on runs that weren't added for it."]}}